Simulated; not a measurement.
{"formula": "RbK2Na3Br6", "space_group": "C2/m", "property": "relaxed structure and formation energy", "method": {"name": "r²SCAN+rVV10", "program": "dft"}, "notes": ["A learned potential took the relaxation's first steps, and DFT finished it. No distortion of lower symmetry was looked for, except any that an order of spins or orbitals brings, so the crystal may be unstable against one.", "The hull is built from a list of measured and predicted phases of these elements, in the same method. Most of those were relaxed by a learned potential and then loosely by DFT, which in a few left the potential's cell as it was.", "A label such as Na1 counts that element's sites, in the structure's order.", "The formation energy is relative to bcc Rb, bcc K, bcc Na and solid Br₂.", "Our list of phases has no other structure of this formula, so none was compared.", "The gap of a halide in r²SCAN+rVV10 is typically 25 to 35% too narrow, by our tests."], "values": {"formation_energy_eV_per_atom": -1.87, "energy_above_hull_meV_per_atom": 21, "cohesive_energy_eV_per_atom": 3.12, "band_gap_eV": 4.87, "gap_is_direct": true, "least_direct_gap_eV": 4.87, "density_g_per_cm3": 3.2, "volume_Å3_per_atom": 30.83, "magnetic_order": "none", "dimensions_of_bonding": 3, "is_polar": false, "nearest_neighbours_Å": {"Na–Br": 2.97, "K–Br": 3.24, "Rb–Br": 3.31}, "neighbours": {"Rb": "6 Br (2 at 3.31 and 4 at 3.32 Å) [RbBr₆ octahedron, angles 83 to 97°]", "K": "6 Br (3 at 3.24, 2 at 3.26 and 1 at 3.27 Å) [KBr₆ octahedron, angles 84 to 97°]", "Na1": "6 Br (4 at 2.97 and 2 at 3.03 Å) [NaBr₆ octahedron, angles 84 to 96°]", "Na2": "6 Br (1 at 2.97, 3 at 3.02 and 2 at 3.04 Å) [NaBr₆ octahedron, angles 85 to 95°]", "Br1": "3 Na (2 at 3.02 and 1 at 3.03 Å) and 3 K at 3.24 Å", "Br2": "3 Na (1 at 2.97 and 2 at 3.04 Å), 2 K at 3.26 Å and 1 Rb at 3.31 Å", "Br3": "3 Na (2 at 2.97 and 1 at 3.02 Å), 1 K at 3.27 Å and 2 Rb at 3.32 Å"}, "lowest_mixture_of_other_formulas": [{"formula": "NaBr", "space_group": "Fm-3m", "share_of_atoms": 0.5, "formation_energy_eV_per_atom": -1.8, "structure_is_from": "the Materials Project"}, {"formula": "KBr", "space_group": "Fm-3m", "share_of_atoms": 0.333, "formation_energy_eV_per_atom": -1.979, "structure_is_from": "the Materials Project"}, {"formula": "RbBr", "space_group": "Pm-3m", "share_of_atoms": 0.167, "formation_energy_eV_per_atom": -1.985, "structure_is_from": "the Materials Project"}], "energy_above_that_mixture_meV_per_atom": 21}, "structure": {"cell": {"a": 19.425, "b": 4.398, "c": 8.944, "beta": 104.45}, "sites": [["Rb", "2a", 0, 0, 0], ["K", "4i", 0.333, 0, 0.6657], ["Na", "2c", 0, 0, 0.5], ["Na", "4i", 0.3335, 0, 0.1688], ["Br", "4i", 0.1613, 0, 0.5971], ["Br", "4i", 0.1757, 0, 0.0707], ["Br", "4i", 0.4939, 0, 0.2745]], "relaxed_in": "r²SCAN+rVV10", "before_relaxation": {"source": "a calculated one from the Alexandria database", "space_group": "C2/m", "cell": {"a": 19.859, "b": 4.505, "c": 9.135, "beta": 104.25}, "sites": [["Rb", "2a", 0, 0, 0], ["K", "4i", 0.3329, 0, 0.6658], ["Na", "2c", 0, 0, 0.5], ["Na", "4i", 0.3328, 0, 0.1693], ["Br", "4i", 0.1616, 0, 0.5963], ["Br", "4i", 0.1752, 0, 0.0709], ["Br", "4i", 0.494, 0, 0.2731]]}}, "notes_on_the_results": {"notes": ["Through its 6 Br, each Na shares edges with 6 Na. That count leaves out Rb and K.", "The RbBr in the mixture lies 3 meV per atom below its usual form, which is in space group Fm-3m (COD 9009737).", "No moments survive from a start with parallel spins.", "The band gap is direct, at Γ."], "on_the_method": {"known_error": "On compounds with a large volume per atom in our tests, it missed measured formation enthalpies by 0.06 eV per atom and volumes by 1.7% on average. Its competing phases and elements may have used any of our builds. Put on one zero, their energies agreed within 0.13 meV per atom in nine of ten, but about one magnetic run in fifty ended in another state."}}, "run_times": {"relaxation_and_ground_state": ["The learned potential PET-MAD, first guess at the structure, which DFT may not use (12 atoms): 17 s on 4 vCPUs (AMD EPYC).", "r²SCAN+rVV10 single point (12 atoms, 24 k-points, spin-polarised): 18 s on 4 vCPUs (Intel Xeon).", "r²SCAN+rVV10 single point (12 atoms, 120 k-points): 10 s on 16 vCPUs (Intel Xeon).", "r²SCAN+rVV10 relaxation (12 atoms, 24 k-points, 4 steps): 5 s on 16 vCPUs (Intel Xeon).", "r²SCAN+rVV10 single point with band energies (12 atoms, 24 k-points, bands at 64 k-points): 4 s on 16 vCPUs (AMD EPYC).", "r²SCAN+rVV10 single point with band energies (12 atoms, 24 k-points, bands at 5 k-points): 9 s on 4 vCPUs (Intel Xeon).", "Together these used 8.0 vCPU-minutes."]}}